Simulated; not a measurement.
{"formula": "KLaCdBr6", "space_group": "P-31c", "property": "Bader charges", "method": {"name": "r²SCAN+rVV10, with Bader's analysis of the density", "program": "our DFT code", "known_error": "In our tests on over 100 crystals, our DFT code's and VASP's mean charges of an element differed by 0.01 e in the median, and by about 0.3 e at most, in perchlorates, where our DFT code's match a calculation with all the electrons."}, "notes": ["A Bader charge is not an oxidation state: in a salt it's usually smaller, and in an alloy it also counts how the atoms share the space.", "Our own script averages the atoms' charges, and gives any maximum of the density on a bond between two like atoms of a non-metal or metalloid to those atoms.", "The remaining notes are on the crystal's structure and ground state.", "The gap of a halide in r²SCAN+rVV10 is typically 25 to 35% too narrow, by our tests."], "values": {"mean_charges_e": {"K": 0.86, "La": 2.03, "Cd": 1.11, "Br": -0.67}, "mean_basin_volumes_Å3": {"K": 22.1, "La": 21.8, "Cd": 17.0, "Br": 42.4}}, "structure": {"cell": {"a": 7.365, "c": 13.72}, "sites": [["K", "2b", 0, 0, 0], ["La", "2c", "1/3", "2/3", 0.25], ["Cd", "2d", "2/3", "1/3", 0.25], ["Br", "12i", 0.0171, 0.374, 0.6302]], "relaxed_in": "r²SCAN+rVV10", "starting_structure": "a calculated one from the Alexandria database"}, "ground_state": {"method": "r²SCAN+rVV10", "program": "our DFT code", "energy_above_hull_meV_per_atom": 71, "magnetic_order": "none"}, "notes_on_the_results": {"notes": ["The basins leave out 2% of the cell, where the density is under 0.001 electrons per bohr³."]}, "run_times": {"this_property": ["Our DFT code, r²SCAN+rVV10 single point with Bader charges (18 atoms, 75 k-points): 18 s on 16 vCPUs (Intel Xeon)."]}}